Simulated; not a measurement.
{"formula": "AlCr2VO6", "space_group": "R3", "property": "Bader charges", "method": {"name": "r²SCAN+U (U = 1 eV on Cr and 1 eV on V), with Bader's analysis of the density", "program": "our DFT code", "known_error": "In our tests on over 100 crystals, our DFT code's and VASP's mean charges of an element differed by 0.01 e in the median, and by about 0.3 e at most, in perchlorates, where our DFT code's match a calculation with all the electrons."}, "notes": ["A Bader charge is not an oxidation state: in a salt it's usually smaller, and in an alloy it also counts how the atoms share the space.", "Our own script averages the atoms' charges, and gives any maximum of the density on a bond between two like atoms of a non-metal or metalloid to those atoms.", "The remaining notes are on the crystal's structure and ground state.", "In our tests on oxides, the gap in r²SCAN with a U missed measured ones by 0.5 eV on average, and was about as often too wide as too narrow.", "r²SCAN+U can choose the wrong magnetic order, or give one to a crystal that really has none."], "caution": "The crystal's structure or ground state is in some doubt; see the notes after the results.", "structure": {"cell": {"a": 4.936, "c": 13.55}, "sites": [["Al", "3a", 0, 0, 0], ["Cr", "3a", 0, 0, 0.1987], ["Cr", "3a", 0, 0, 0.6984], ["V", "3a", 0, 0, 0.4999], ["O", "9b", -0.0002, 0.7016, 0.0981], ["O", "9b", 0.0133, 0.3603, 0.2693]], "relaxed_in": "r²SCAN+U (U = 1 eV on Cr and 1 eV on V)", "starting_structure": "a calculated one from the Alexandria database"}, "values": {"mean_charges_e": {"Al": 2.59, "Cr": 1.86, "V": 1.95, "O": -1.38}, "mean_basin_volumes_Å3": {"Al": 3.2, "Cr": 7.7, "V": 7.8, "O": 11.5}}, "ground_state": {"method": "r²SCAN+U", "program": "our DFT code", "energy_above_hull_meV_per_atom": 17, "magnetic_order": "ferrimagnetic", "kind_of_order_is_decided_in_this_method": false}, "notes_on_the_results": {"notes": ["The remaining notes are on the crystal's structure and ground state.", "The magnetic order is undecided, since the lowest states are too close to rank with confidence.", "The gap depends on the order: in r²SCAN+U and on the same k-points, another state, with opposed spins and no net moment, has a gap that is 0.08 eV narrower."]}, "run_times": {"this_property": ["Our DFT code, r²SCAN+U single point with Bader charges (10 atoms, 8×8×8 k-mesh, spin-polarised): 21 s on 16 vCPUs (AMD EPYC)."]}}